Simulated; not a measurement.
{"formula": "KCdCl3", "space_group": "Pnma", "property": "Bader charges", "method": {"name": "r²SCAN+rVV10, with Bader's analysis of the density", "program": "our DFT code", "known_error": "In our tests on over 100 crystals, our DFT code's and VASP's mean charges of an element differed by 0.01 e in the median, and by about 0.3 e at most, in perchlorates, where our DFT code's match a calculation with all the electrons."}, "notes": ["Sites are numbered by element in the order of the structure's list, and are given only where an element's atoms differ by 0.05 e or more.", "A Bader charge is not an oxidation state: in a salt it's usually smaller, and in an alloy it also counts how the atoms share the space.", "Our own script averages the atoms' charges, and gives any maximum of the density on a bond between two like atoms of a non-metal or metalloid to those atoms.", "The remaining notes are on the crystal's structure and ground state.", "The gap of a halide in r²SCAN+rVV10 is typically 25 to 35% too narrow, by our tests."], "values": {"mean_charges_e": {"K": 0.86, "Cd": 1.21, "Cl": -0.69}, "charges_of_unlike_sites_e": {"Cl1": -0.73, "Cl2": -0.69, "Cl3": -0.66}, "mean_basin_volumes_Å3": {"K": 20.3, "Cd": 15.9, "Cl": 29.7}}, "structure": {"cell": {"a": 8.687, "b": 3.985, "c": 14.473}, "sites": [["K", "4c", 0.0766, 0.25, 0.1771], ["Cd", "4c", 0.3282, 0.25, 0.9441], ["Cl", "4c", 0.2034, 0.25, 0.7873], ["Cl", "4c", 0.3372, 0.25, 0.5104], ["Cl", "4c", 0.4776, 0.25, 0.1043]], "relaxed_in": "r²SCAN+rVV10", "starting_structure": "a calculated one from the Materials Project"}, "ground_state": {"method": "r²SCAN+rVV10", "program": "our DFT code", "energy_above_hull_meV_per_atom": 0, "magnetic_order": "none"}, "run_times": {"this_property": ["Our DFT code, r²SCAN+rVV10 single point with Bader charges (20 atoms, 84 k-points): 10 s on 16 vCPUs (AMD EPYC)."]}}